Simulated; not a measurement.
{"formula": "ZrNiGe", "space_group": "P6_3mc", "property": "band gap", "method": {"name": "HSE06, without phonons or spin–orbit coupling", "program": "dft", "known_error": "In our tests HSE06 closed several narrow gaps, of up to 0.3 eV, and an optical one of 0.75 eV. A zero can also be false where the real crystal has a lower symmetry."}, "values": {"band_gap_eV": 0.0}, "structure": {"cell": {"a": 4.09, "c": 6.574}, "sites": [["Zr", "2a", 0, 0, 0], ["Ni", "2b", "1/3", "2/3", 0.1668], ["Ge", "2b", "1/3", "2/3", 0.7659]], "relaxed_in": "r²SCAN", "starting_structure": "a calculated one from the Alexandria database"}, "ground_state": {"method": "r²SCAN", "program": "dft", "energy_above_hull_meV_per_atom": 31, "band_gap_eV": 0.0, "magnetic_order": "none"}, "notes_on_the_results": {"notes": ["The valence and conduction bands overlap, by at least 0.55 eV.", "The remaining notes are on the crystal's structure and ground state.", "The crystal lies 31 meV per atom above another structure of this formula, one built by analogy with a form of ZrNiSn, in space group F-43m."]}, "run_times": {"this_property": ["HSE06 single point with band energies (6 atoms, 196 k-points, bands at 5 k-points): 33 s on 16 vCPUs (Intel Xeon)."]}}